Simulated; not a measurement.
{"series": "Responses to fields and strains: Zn0.67Mg0.33O with 2n Ga on cation sites and n cation vacancies, in a cell of 48 formula units, stress-free", "what_changes": "the number n", "about": "These values are gathered from the members' own records, and the series may have further members that aren't given here. A pair of members is compared in the methods that have both. The methods disagree on it if two put it in opposite orders, each by more than any stated margin, and it's otherwise too close to tell if one is within that margin. Signs are counted likewise. A percentage is null where the mean size is within the margin. Agreement between methods doesn't show that they're right.", "quantities": [{"quantity": "the wurtzite phase's static permittivity along c", "methods_and_checks": ["DFT, for one domain at 0 K, from structures that the learned potential PET-MAD proposed. Each functional has its own relaxations. Against measurements, the static permittivity of stress-free cells in r²SCAN+rVV10 had errors of +12 to +18% (2 values) in ZnO and its alloys."], "members": [{"member": "n = 0 (Zn32Mg16O48)", "r²SCAN+rVV10": 8.22, "r²SCAN": 8.32, "PBEsol": 9.02, "LDA": 8.49, "HSE06": 8.06}, {"member": "n = 1 (Zn29Mg16Ga2O48)", "r²SCAN+rVV10": 8.68, "r²SCAN": 8.73, "PBEsol": 9.37, "LDA": 8.86, "HSE06": 8.44}, {"member": "n = 2 (Zn26Mg16Ga4O48)", "r²SCAN+rVV10": 9.17, "r²SCAN": 9.08, "PBEsol": 9.88, "LDA": 9.48, "HSE06": 8.69}, {"member": "n = 3 (Zn23Mg16Ga6O48)", "r²SCAN+rVV10": 9.97, "r²SCAN": 9.84, "PBEsol": 10.72, "LDA": 10.29, "HSE06": 9.4}], "agreement": {"margin": 0.05, "all methods": {"on_each_member's_sign": {"agree": 4, "disagree": 0}, "on_each_pair's_order": {"agree": 6, "disagree": 0}}, "r²SCAN against r²SCAN+rVV10": {"on_each_member's_sign": {"agree": 4, "disagree": 0}, "on_each_pair's_order": {"agree": 6, "disagree": 0}, "mean_difference": -0.0175, "mean_absolute_difference_as_percent_of_the_mean_size": 1.0, "mean_absolute_difference_in_changes_between_members_as_percent_of_their_mean_size": 14.5}, "PBEsol against r²SCAN+rVV10": {"on_each_member's_sign": {"agree": 4, "disagree": 0}, "on_each_pair's_order": {"agree": 6, "disagree": 0}, "mean_difference": 0.737, "mean_absolute_difference_as_percent_of_the_mean_size": 8.2, "mean_absolute_difference_in_changes_between_members_as_percent_of_their_mean_size": 6.4}, "LDA against r²SCAN+rVV10": {"on_each_member's_sign": {"agree": 4, "disagree": 0}, "on_each_pair's_order": {"agree": 6, "disagree": 0}, "mean_difference": 0.27, "mean_absolute_difference_as_percent_of_the_mean_size": 3.0, "mean_absolute_difference_in_changes_between_members_as_percent_of_their_mean_size": 8.0}, "HSE06 against r²SCAN+rVV10": {"on_each_member's_sign": {"agree": 4, "disagree": 0}, "on_each_pair's_order": {"agree": 6, "disagree": 0}, "mean_difference": -0.363, "mean_absolute_difference_as_percent_of_the_mean_size": 4.0, "mean_absolute_difference_in_changes_between_members_as_percent_of_their_mean_size": 25.6}}}, {"quantity": "the wurtzite phase's e33, in C/m²", "methods_and_checks": ["DFT, for one domain at 0 K, from structures that the learned potential PET-MAD proposed. Each functional has its own relaxations. Against measurements, the constants e of stress-free cells in r²SCAN+rVV10 had errors of +9 to +43% (3 values) in ZnO and its alloys."], "members": [{"member": "n = 0 (Zn32Mg16O48)", "r²SCAN+rVV10": 1.45, "r²SCAN": 1.39, "PBEsol": 1.38, "LDA": 1.45, "HSE06": 1.31}, {"member": "n = 1 (Zn29Mg16Ga2O48)", "r²SCAN+rVV10": 1.52, "r²SCAN": 1.44, "PBEsol": 1.43, "LDA": 1.51, "HSE06": 1.35}, {"member": "n = 2 (Zn26Mg16Ga4O48)", "r²SCAN+rVV10": 1.85, "r²SCAN": 1.69, "PBEsol": 1.71, "LDA": 1.86, "HSE06": 1.55}, {"member": "n = 3 (Zn23Mg16Ga6O48)", "r²SCAN+rVV10": 1.82, "r²SCAN": 1.66, "PBEsol": 1.68, "LDA": 1.81, "HSE06": 1.52}], "agreement": {"margin": 0.015, "all methods": {"on_each_member's_sign": {"agree": 4, "disagree": 0}, "on_each_pair's_order": {"agree": 6, "disagree": 0}}, "r²SCAN against r²SCAN+rVV10": {"on_each_member's_sign": {"agree": 4, "disagree": 0}, "on_each_pair's_order": {"agree": 6, "disagree": 0}, "mean_difference": -0.115, "mean_absolute_difference_as_percent_of_the_mean_size": 6.9, "mean_absolute_difference_in_changes_between_members_as_percent_of_their_mean_size": 25.3}, "PBEsol against r²SCAN+rVV10": {"on_each_member's_sign": {"agree": 4, "disagree": 0}, "on_each_pair's_order": {"agree": 6, "disagree": 0}, "mean_difference": -0.11, "mean_absolute_difference_as_percent_of_the_mean_size": 6.6, "mean_absolute_difference_in_changes_between_members_as_percent_of_their_mean_size": 17.3}, "LDA against r²SCAN+rVV10": {"on_each_member's_sign": {"agree": 4, "disagree": 0}, "on_each_pair's_order": {"agree": 6, "disagree": 0}, "mean_difference": -0.0025, "mean_absolute_difference_as_percent_of_the_mean_size": 0.5, "mean_absolute_difference_in_changes_between_members_as_percent_of_their_mean_size": 4.7}, "HSE06 against r²SCAN+rVV10": {"on_each_member's_sign": {"agree": 4, "disagree": 0}, "on_each_pair's_order": {"agree": 6, "disagree": 0}, "mean_difference": -0.227, "mean_absolute_difference_as_percent_of_the_mean_size": 13.7, "mean_absolute_difference_in_changes_between_members_as_percent_of_their_mean_size": 40.7}}}, {"quantity": "the wurtzite phase's d33 with its plane clamped, in pm/V", "methods_and_checks": ["DFT, for one domain at 0 K, from structures that the learned potential PET-MAD proposed. Each functional has its own relaxations. Against measurements, the constants d of stress-free cells in r²SCAN+rVV10 had errors of +71 to +122% (2 values) in ZnO and its alloys."], "members": [{"member": "n = 0 (Zn32Mg16O48)", "r²SCAN+rVV10": 7.35, "r²SCAN": 7.04, "PBEsol": 7.26, "LDA": 7.02, "HSE06": 6.65}, {"member": "n = 1 (Zn29Mg16Ga2O48)", "r²SCAN+rVV10": 8.5, "r²SCAN": 7.99, "PBEsol": 8.25, "LDA": 8.1, "HSE06": 7.39}, {"member": "n = 2 (Zn26Mg16Ga4O48)", "r²SCAN+rVV10": 12.8, "r²SCAN": 11.2, "PBEsol": 11.93, "LDA": 12.36, "HSE06": 9.86}, {"member": "n = 3 (Zn23Mg16Ga6O48)", "r²SCAN+rVV10": 13.45, "r²SCAN": 11.61, "PBEsol": 12.4, "LDA": 12.83, "HSE06": 10.18}], "agreement": {"margin": 0.05, "all methods": {"on_each_member's_sign": {"agree": 4, "disagree": 0}, "on_each_pair's_order": {"agree": 6, "disagree": 0}}, "r²SCAN against r²SCAN+rVV10": {"on_each_member's_sign": {"agree": 4, "disagree": 0}, "on_each_pair's_order": {"agree": 6, "disagree": 0}, "mean_difference": -1.07, "mean_absolute_difference_as_percent_of_the_mean_size": 10.1, "mean_absolute_difference_in_changes_between_members_as_percent_of_their_mean_size": 25.1}, "PBEsol against r²SCAN+rVV10": {"on_each_member's_sign": {"agree": 4, "disagree": 0}, "on_each_pair's_order": {"agree": 6, "disagree": 0}, "mean_difference": -0.565, "mean_absolute_difference_as_percent_of_the_mean_size": 5.4, "mean_absolute_difference_in_changes_between_members_as_percent_of_their_mean_size": 15.5}, "LDA against r²SCAN+rVV10": {"on_each_member's_sign": {"agree": 4, "disagree": 0}, "on_each_pair's_order": {"agree": 6, "disagree": 0}, "mean_difference": -0.448, "mean_absolute_difference_as_percent_of_the_mean_size": 4.3, "mean_absolute_difference_in_changes_between_members_as_percent_of_their_mean_size": 4.0}, "HSE06 against r²SCAN+rVV10": {"on_each_member's_sign": {"agree": 4, "disagree": 0}, "on_each_pair's_order": {"agree": 6, "disagree": 0}, "mean_difference": -2.0, "mean_absolute_difference_as_percent_of_the_mean_size": 19.0, "mean_absolute_difference_in_changes_between_members_as_percent_of_their_mean_size": 42.2}}}, {"quantity": "the wurtzite phase's thickness coupling kt², in %", "methods_and_checks": ["DFT, for one domain at 0 K, from structures that the learned potential PET-MAD proposed. Each functional has its own relaxations. This quantity wasn't checked against measurements in ZnO."], "members": [{"member": "n = 0 (Zn32Mg16O48)", "r²SCAN+rVV10": 12.8, "r²SCAN": 11.7, "PBEsol": 11.2, "LDA": 11.9, "HSE06": 10.9}, {"member": "n = 1 (Zn29Mg16Ga2O48)", "r²SCAN+rVV10": 14.4, "r²SCAN": 13.0, "PBEsol": 12.4, "LDA": 13.5, "HSE06": 11.8}, {"member": "n = 2 (Zn26Mg16Ga4O48)", "r²SCAN+rVV10": 22.5, "r²SCAN": 19.1, "PBEsol": 18.9, "LDA": 21.5, "HSE06": 16.6}, {"member": "n = 3 (Zn23Mg16Ga6O48)", "r²SCAN+rVV10": 21.7, "r²SCAN": 18.1, "PBEsol": 18.0, "LDA": 20.3, "HSE06": 15.7}], "agreement": {"margin": 0.15, "all methods": {"on_each_member's_sign": {"agree": 4, "disagree": 0}, "on_each_pair's_order": {"agree": 6, "disagree": 0}}, "r²SCAN against r²SCAN+rVV10": {"on_each_member's_sign": {"agree": 4, "disagree": 0}, "on_each_pair's_order": {"agree": 6, "disagree": 0}, "mean_difference": -2.37, "mean_absolute_difference_as_percent_of_the_mean_size": 13.3, "mean_absolute_difference_in_changes_between_members_as_percent_of_their_mean_size": 26.1}, "PBEsol against r²SCAN+rVV10": {"on_each_member's_sign": {"agree": 4, "disagree": 0}, "on_each_pair's_order": {"agree": 6, "disagree": 0}, "mean_difference": -2.73, "mean_absolute_difference_as_percent_of_the_mean_size": 15.3, "mean_absolute_difference_in_changes_between_members_as_percent_of_their_mean_size": 21.7}, "LDA against r²SCAN+rVV10": {"on_each_member's_sign": {"agree": 4, "disagree": 0}, "on_each_pair's_order": {"agree": 6, "disagree": 0}, "mean_difference": -1.05, "mean_absolute_difference_as_percent_of_the_mean_size": 5.9, "mean_absolute_difference_in_changes_between_members_as_percent_of_their_mean_size": 4.4}, "HSE06 against r²SCAN+rVV10": {"on_each_member's_sign": {"agree": 4, "disagree": 0}, "on_each_pair's_order": {"agree": 6, "disagree": 0}, "mean_difference": -4.1, "mean_absolute_difference_as_percent_of_the_mean_size": 23.0, "mean_absolute_difference_in_changes_between_members_as_percent_of_their_mean_size": 42.9}}}, {"quantity": "the wurtzite phase's C33, in GPa", "methods_and_checks": ["DFT, for one domain at 0 K, from structures that the learned potential PET-MAD proposed. Each functional has its own relaxations. Against measurements, the stiffness of stress-free cells in r²SCAN+rVV10 had errors of −19 to +14% (5 values) in ZnO and its alloys."], "members": [{"member": "n = 0 (Zn32Mg16O48)", "r²SCAN+rVV10": 197.0, "r²SCAN": 197.0, "PBEsol": 190.0, "LDA": 206.0, "HSE06": 198.0}, {"member": "n = 1 (Zn29Mg16Ga2O48)", "r²SCAN+rVV10": 179.0, "r²SCAN": 180.0, "PBEsol": 173.0, "LDA": 187.0, "HSE06": 183.0}, {"member": "n = 2 (Zn26Mg16Ga4O48)", "r²SCAN+rVV10": 144.0, "r²SCAN": 151.0, "PBEsol": 144.0, "LDA": 150.0, "HSE06": 157.0}, {"member": "n = 3 (Zn23Mg16Ga6O48)", "r²SCAN+rVV10": 135.0, "r²SCAN": 143.0, "PBEsol": 135.0, "LDA": 141.0, "HSE06": 150.0}], "agreement": {"margin": 1.5, "all methods": {"on_each_member's_sign": {"agree": 4, "disagree": 0}, "on_each_pair's_order": {"agree": 6, "disagree": 0}}, "r²SCAN against r²SCAN+rVV10": {"on_each_member's_sign": {"agree": 4, "disagree": 0}, "on_each_pair's_order": {"agree": 6, "disagree": 0}, "mean_difference": 4.0, "mean_absolute_difference_as_percent_of_the_mean_size": 2.4, "mean_absolute_difference_in_changes_between_members_as_percent_of_their_mean_size": 13.6}, "PBEsol against r²SCAN+rVV10": {"on_each_member's_sign": {"agree": 4, "disagree": 0}, "on_each_pair's_order": {"agree": 6, "disagree": 0}, "mean_difference": -3.25, "mean_absolute_difference_as_percent_of_the_mean_size": 2.0, "mean_absolute_difference_in_changes_between_members_as_percent_of_their_mean_size": 12.2}, "LDA against r²SCAN+rVV10": {"on_each_member's_sign": {"agree": 4, "disagree": 0}, "on_each_pair's_order": {"agree": 6, "disagree": 0}, "mean_difference": 7.25, "mean_absolute_difference_as_percent_of_the_mean_size": 4.4, "mean_absolute_difference_in_changes_between_members_as_percent_of_their_mean_size": 5.0}, "HSE06 against r²SCAN+rVV10": {"on_each_member's_sign": {"agree": 4, "disagree": 0}, "on_each_pair's_order": {"agree": 6, "disagree": 0}, "mean_difference": 8.25, "mean_absolute_difference_as_percent_of_the_mean_size": 5.0, "mean_absolute_difference_in_changes_between_members_as_percent_of_their_mean_size": 23.1}}}]}